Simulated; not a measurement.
{"formula": "Sc3SnO", "space_group": "P4/mbm", "property": "optical response and colour of a metal", "method": {"name": "r²SCAN", "program": "dft", "known_error": "In our tests on 21 metals, its reflectance near 633 nm missed the measured one by 4 percentage points in the median, but by 19 to 28 in copper, TiN and AuAl₂, and in an earlier test by 38 in VN."}, "notes": ["The spectrum is that of independent particles, without local fields or spin–orbit coupling. The free electrons' damping isn't calculated, but taken as 0.1 eV. The transitions between bands are smeared by 0.1 eV, and their lifetimes, which would smooth peaks and dips, are left out.", "A reflectance is a flat surface's at normal incidence, and the colour is that of its mirror reflection in daylight. They and ε are means over polarisations. The film is free-standing and has that mean ε, and the sunlight is AM1.5G. The sphere is far smaller than the wavelength, and a value for a range is a mean over photon energy. The dip is the lowest clear local minimum from 390 to 750 nm, and its place is only rough.", "The lowest plasmon is taken as the first energy at which ε₁ rises through zero with an ε₂ under 2, or under 5 if that zero is sharp. The strongest peak of energy loss can lie far higher. Over 8 eV ε₁ often grazes zero, so the plasmon can be many eV wide, and another zero could have counted. Its energy hasn't been tested against measurement."], "structure": {"cell": {"a": 6.143, "c": 4.681}, "sites": [["Sc", "2a", 0, 0, 0], ["Sc", "4h", 0.2037, 0.7037, 0.5], ["Sn", "2d", 0, 0.5, 0], ["O", "2b", 0, 0, 0.5]], "relaxed_in": "r²SCAN", "starting_structure": "a calculated one from the Alexandria database"}, "values": {"unscreened_plasma_energy_of_free_electrons_eV": 2.37, "least_unscreened_plasma_energy_over_polarisations_eV": 2.18, "polarisation_of_plasmon_and_onset": "along c", "lowest_plasmon_eV": 8.2, "interband_onset_eV": null, "reflectance_percent": {"450 nm": 41, "550 nm": 36, "633 nm": 40, "650 nm": 41}, "permittivity_at_633_nm": {"ε1": 1.6, "ε2": 10}, "dip_in_reflectance": {"wavelength_nm": 520, "reflectance_percent": 35}, "interband_ε2": {"0.5 eV": 55, "0.75 eV": 39, "1 eV": 26, "1.25 eV": 22, "1.5 eV": 16, "2 eV": 9.8, "3 eV": 12, "5 eV": 8.4}, "colour_CIELAB": {"L*": 67, "a*": 5, "b*": -4, "C*": 7}, "sunlight_absorbed_by_an_opaque_piece_percent": 51, "daylight_through_a_10_nm_film_percent": 42, "width_of_hyperbolic_range_eV": 0.0, "absorption_of_a_small_sphere_in_water_um2_per_um3": {"400 to 700 nm": 17, "700 to 1350 nm": 8.0}, "mean_interband_ε2_from_800_to_2500_nm": 30}, "ground_state": {"method": "r²SCAN", "program": "dft", "energy_above_hull_meV_per_atom": 61, "magnetic_order": "none"}, "notes_on_the_results": {"notes": ["The free electrons' plasma energy is 2.37 eV (2.2 across c and 2.7 along c). The plasmon is given for light polarised along c, where the crystal conducts best. That polarisation's ε₁ first rises through zero at 0.40 eV, but with an ε₂ of 48 that is too damped to count as a plasmon. The lowest zero that is sharp, or has little loss, is the plasmon at 8.20 eV.", "Up to 8 eV, the mean ε₂ of the transitions between bands has a local peak of 12 at 2.8 eV. For light polarised along c, the ε₂ of the transitions between bands is already over 1 at 0.3 eV, the lowest energy that is looked at, so no onset is given. A clear window, in which it stays under 1 just above the plasmon, is looked for only where the plasmon lies under 5 eV.", "The absorption of a small sphere of it in water has no strong, clear peak between 0.5 and 5 eV, but rises to 63 μm² per μm³ by 5 eV. The sphere's plasmon needs ε₁ near −3.5 and a small ε₂.", "From 3.97 eV to 4.31 eV, ε₁ is negative for one polarisation and positive for another, and that is the widest of several such stretches. But to count as hyperbolic it has to be larger in size than ε₂ in both, and no such range is 0.05 eV wide. Within that stretch it comes nearest at 4.12 eV, where ε is −0.72 + 9.4i across c and 2.3 + 8.8i along c."]}, "run_times": {"this_property": ["r²SCAN single point with independent-particle optics (10 atoms, 350 k-points, 83 empty bands): 25 min on 4 vCPUs (Intel Xeon)."]}}